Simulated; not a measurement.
{"formula": "Gd2Si2O7", "space_group": "P2_1/c", "property": "relaxed structure and formation energy", "method": {"name": "r²SCAN", "program": "dft", "known_error": "On oxides and halides in our tests, it missed measured formation enthalpies by 0.07 eV per atom and volumes by 1% on average. Its competing phases and elements may have used any of our builds. Put on one zero, their energies agreed within 0.13 meV per atom in nine of ten, but about one magnetic run in fifty ended in another state."}, "notes": ["A learned potential took the relaxation's first steps, and DFT finished it. No distortion of lower symmetry was looked for, except any that an order of spins or orbitals brings, so the crystal may be unstable against one.", "The hull is built from a list of measured and predicted phases of these elements, in the same method. Most of those were relaxed by a learned potential and then loosely by DFT, which in a few left the potential's cell as it was.", "A label such as Gd1 counts that element's sites, in the structure's order.", "The measured crystal that matches it was made under high pressure, and may be only metastable at normal pressure.", "The formation energy is relative to ferromagnetic hcp Gd, diamond Si and O₂ molecules.", "A real form can lie above another if it is made at high pressure or temperature. DFT can also misrank two forms, as r²SCAN puts rutile above anatase, and hcp Co above bcc.", "The relaxed crystal is itself among the listed phases, one from the Materials Project.", "The gap in r²SCAN is typically 20 to 30% too narrow, by our tests.", "r²SCAN can choose the wrong magnetic order, or give one to a crystal that really has none."], "caution": "Some of these results are doubtful; see the notes after them.", "structure": {"cell": {"a": 6.561, "b": 6.658, "c": 12.551, "beta": 107.79}, "sites": [["Gd", "4e", 0.0284, 0.1084, 0.3624], ["Gd", "4e", 0.3483, 0.1783, 0.1545], ["Si", "4e", 0.2098, 0.5766, 0.3894], ["Si", "4e", 0.3967, 0.674, 0.085], ["O", "4e", 0.0033, 0.7217, 0.3328], ["O", "4e", 0.1619, 0.108, 0.9601], ["O", "4e", 0.2241, 0.0113, 0.5487], ["O", "4e", 0.2901, 0.6685, 0.6505], ["O", "4e", 0.2972, 0.5092, 0.2873], ["O", "4e", 0.3742, 0.0901, 0.341], ["O", "4e", 0.4074, 0.7167, 0.4683]], "relaxed_in": "r²SCAN", "before_relaxation": {"source": "a measured one from the Crystallography Open Database", "space_group": "P2_1/c", "cell": {"a": 6.556, "b": 6.647, "c": 12.534, "beta": 107.82}, "sites": [["Gd", "4e", 0.0294, 0.1063, 0.3621], ["Gd", "4e", 0.3521, 0.1819, 0.1558], ["Si", "4e", 0.2092, 0.5753, 0.3903], ["Si", "4e", 0.3966, 0.6746, 0.0848], ["O", "4e", 0.0038, 0.7195, 0.3335], ["O", "4e", 0.162, 0.1098, 0.961], ["O", "4e", 0.2209, 0.0099, 0.5489], ["O", "4e", 0.2932, 0.6707, 0.6522], ["O", "4e", 0.2949, 0.5066, 0.2874], ["O", "4e", 0.3756, 0.0882, 0.3418], ["O", "4e", 0.405, 0.7144, 0.4683]]}}, "values": {"formation_energy_eV_per_atom": -3.432, "energy_above_hull_meV_per_atom": 12, "cohesive_energy_eV_per_atom": 6.82, "band_gap_eV": 4.52, "gap_is_direct": true, "least_direct_gap_eV": 4.52, "density_g_per_cm3": 6.14, "volume_Å3_per_atom": 11.86, "magnetic_order": "ferrimagnetic", "kind_of_order_is_decided_in_this_method": false, "net_moment_μB_per_formula_unit": 0.0, "dimensions_of_bonding": 3, "is_polar": false, "nearest_neighbours_Å": {"Si–O": 1.6, "Gd–O": 2.28}, "neighbours": {"Gd1": "8 O at 2.28 to 2.60 Å [2 more O at 3.48 to 3.57 Å]", "Gd2": "9 O at 2.34 to 3.02 Å [1 more O at 3.28 Å]", "Si1 and Si2": "4 O at 1.60 to 1.66 Å [SiO₄ tetrahedron, angles 103 to 115°]", "O1 and O3": "1 Si at 1.64 Å and 3 Gd at 2.38 to 2.60 Å", "O2 and O6": "1 Si at 1.60 to 1.61 Å and 2 Gd at 2.28 to 2.42 Å", "O4 and O5": "1 Si at 1.62 Å and 3 Gd (2 at 2.34 to 2.53 and 1 at 2.84 to 3.02 Å)", "O7": "2 Si at 1.66 Å (123° apart) and 1 Gd at 2.55 Å"}, "shortest_distances_of_other_pairs_Å": {"Si–Si": 2.91, "Gd–Si": 3.08, "Gd–Gd": 3.75}, "lowest_mixture_of_other_formulas": [{"formula": "Gd2SiO5", "space_group": "P2_1/c", "share_of_atoms": 0.727, "formation_energy_eV_per_atom": -3.57, "structure_is_from": "the Materials Project"}, {"formula": "SiO2", "space_group": "P3_221", "share_of_atoms": 0.273, "formation_energy_eV_per_atom": -3.021, "structure_is_from": "the Materials Project"}], "energy_above_that_mixture_meV_per_atom": -12}, "measured": ["Measured at an unlisted temperature: a = 6.556 Å, b = 6.647 Å, c = 12.534 Å and β = 107.82° (Fleet and Liu, Journal of Solid State Chemistry 161, 166, 2001; COD 1526039). That crystal was made under high pressure. The relaxed volume is 0.4% larger. In the measured cell, the relaxed fractional coordinates put every atom within 0.04 Å of its measured place.", "Measured on Gd2Si2O7 (type E (orthorhombic), Pna21): density 5.38 g/cm³ (powder, 293 K, pycnometer).", "Measured on Gd2Si2O7 (type E (orthorhombic), Pna21): density 5.51 g/cm³ (powder, X-ray density).", "Measured on Gd2Si2O7 (Pna21): density 5.46 g/cm³ (X-ray density).", "Measured on Gd2Si2O7 (P-1): volume 12.29 Å³/atom (diffraction)."], "notes_on_the_results": {"notes": ["The lowest orders that were compared lie within 1 meV per magnetic atom of each other, so in this method the crystal would order only below about 10 K, if at all, unless other pairs of spins couple more strongly.", "Through its 8 O, Gd1 shares a face with 1 Gd, edges with 4 Gd and 2 Si, and corners with 3 Gd and 4 Si. Through its 9 O, Gd2 shares a face with 1 Gd, edges with 5 Gd and 2 Si, and corners with 1 Gd and 6 Si. Through its 4 O, each Si shares edges with 2 Gd, and corners with 5 Gd and 1 Si (Si–O–Si 123°).", "The crystal lies 12 meV per atom above another structure of this formula, a measured one (COD 8103805) in space group P-1. That structure has a formation energy of −3.444 eV per atom and 12.3 Å³ per atom, and is listed with 44 atoms in its primitive cell. On its own mesh of k-points, that structure's gap is 4.4 eV in r²SCAN (a full calculation may find another magnetic order, and a gap that differs by about 1 eV).", "The magnetic order is undecided, since the lowest states are too close to rank with confidence. Its opposed Gd moments are equal, as in an antiferromagnet, and it counts as ferrimagnetic only because no symmetry relates their sites.", "The band gap is direct, at the zone-boundary point k = (0.5, 0, 0). Both edges of the gap belong to the spin of the positive moments. Here k is in the reciprocal axes of the conventional cell."]}, "run_times": {"relaxation_and_ground_state": ["The learned potential PET-OMat, first guess at the structure, which DFT may not use (44 atoms): 15 s on 4 vCPUs (AMD EPYC).", "r²SCAN single point, 58 runs (spin-polarised): from 13 s (44 atoms, 24 k-points, light settings) to 91 s (44 atoms, 72 k-points) on 16 vCPUs (AMD EPYC), summing to 26 min.", "r²SCAN relaxation (44 atoms, 24 k-points, spin-polarised, 6 steps): 30 s on 16 vCPUs (AMD EPYC).", "r²SCAN single point with band energies, 3 runs (44 atoms, 72 k-points, spin-polarised): from 50 s (bands at 18 k-points) to 69 s (bands at 55 k-points) on 16 vCPUs (AMD EPYC), summing to 2.9 min.", "Together these used 7.8 vCPU-hours."]}}